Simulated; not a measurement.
{"formula": "AuGa", "space_group": "I4/mcm", "property": "plasma frequency and Fermi velocity", "method": {"name": "r²SCAN", "program": "The DFT code and BoltzTraP2 26.3.1", "known_error": "In our tests on 28 metals, its plasma frequencies missed the measured ones by 13% in the median and were mostly too high, most of all in the magnets Fe and FeSn, at 1.7 and 2.6 times the measured."}, "notes": ["BoltzTraP2 interpolated the bands from 285 irreducible k-points. The sums over the Fermi surface are at 300 K, without spin–orbit coupling. The plasma frequency is Drude's, unscreened. All electrons are taken to have one mean free path λ, which isn't calculated. Correlations that make electrons heavier are left out."], "structure": {"cell": {"a": 8.728, "c": 4.887}, "sites": [["Au", "8h", 0.1831, 0.6831, 0], ["Ga", "8h", 0.3893, 0.8893, 0]], "relaxed_in": "r²SCAN", "starting_structure": "a calculated one from the Alexandria database"}, "values": {"plasma_frequency_eV": 3.66, "rms_fermi_velocity_1e5_m_per_s": 8.0, "resistivity_times_mean_free_path_1e-16_ohm_m2": 32.6, "lowest_plasma_frequency_eV": 3.07, "highest_plasma_frequency_eV": 4.62, "resistivity_times_mean_free_path_along_best_axis_1e-16_ohm_m2": 21.9, "resistivity_times_mean_free_path_along_worst_axis_1e-16_ohm_m2": 43.0}, "ground_state": {"method": "r²SCAN", "program": "dft", "energy_above_hull_meV_per_atom": 67, "magnetic_order": "none"}, "notes_on_the_results": {"notes": ["The plasma frequency is 3.07 eV in the ab plane and 4.62 along c, with a root mean square of 3.66. On their own k-mesh, these sums have 0.19 states per eV and atom at the Fermi level.", "The resistivity times λ is 43.0 × 10⁻¹⁶ Ω m² in the ab plane and 21.9 along c, with a harmonic mean of 32.6.", "The remaining notes are on the crystal's structure and ground state.", "The crystal lies 67 meV per atom above another structure of this formula, a measured one (COD 9008926) in space group Pnma."]}, "run_times": {"this_property": ["r²SCAN single point with band energies, 2 runs (8 atoms, 256 k-points): 18 s (bands at 51 k-points) and 20 s (bands at 120 k-points) on 4 vCPUs (Intel Xeon).", "r²SCAN single point with band energies, 3 runs (8 atoms, 256 k-points): from 8 s (bands at 285 k-points) to 22 s (bands at 320 k-points) on 16 vCPUs (Intel Xeon), summing to 52 s.", "BoltzTraP2, band interpolation and Boltzmann transport, 3 runs (8 atoms, 3 bands): from 6 s (120 irreducible k-points) to 9 s (285 irreducible k-points) on 4 vCPUs (AMD EPYC), summing to 23 s.", "Together these used 18 vCPU-minutes."]}}